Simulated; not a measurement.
{"formula": "BaZrSeS2", "space_group": "P4/mmm", "property": "spin–orbit splittings at the band edges", "method": {"name": "r²SCAN with spin–orbit coupling", "program": "dft", "known_error": "In our tests on 11 semiconductors with no atom heavier than tellurium, r²SCAN's split-off energies were typically 5% under the measured ones (in Carrier and Wei, arXiv:cond-mat/0403409), while its gaps are usually too narrow, and its spin splittings have had only one test against measurement (Sakano et al., arXiv:1205.3005)."}, "notes": ["The bands, and so the gap, were made self-consistent with spin–orbit coupling, with no atom moved.", "The crystal has an inversion, which with time reversal keeps every level twofold, so no band's spins are split."], "caution": "The crystal's structure or ground state is in some doubt; see the notes after the results.", "values": {"r²SCAN_gap_without_the_coupling_eV": 0.63, "r²SCAN_gap_with_the_coupling_eV": 0.58, "valence_top_at": "A", "conduction_bottom_at": "Γ", "valence_split_off_energy_eV": 0.13, "valence_spin_splitting_meV": 0, "valence_spin_splitting_coefficient_α_eV_Å": 0, "conduction_split_off_energy_eV": 0.063, "conduction_spin_splitting_meV": 0, "conduction_spin_splitting_coefficient_α_eV_Å": 0}, "structure": {"cell": {"a": 5.002, "c": 5.273}, "sites": [["Ba", "1a", 0, 0, 0], ["Zr", "1d", 0.5, 0.5, 0.5], ["Se", "1c", 0.5, 0.5, 0], ["S", "2e", 0, 0.5, 0.5]], "relaxed_in": "r²SCAN+rVV10", "starting_structure": "a calculated one from the Alexandria database"}, "ground_state": {"method": "r²SCAN+rVV10", "program": "dft", "energy_above_hull_meV_per_atom": 59, "magnetic_order": "none"}, "notes_on_the_results": {"notes": ["Without the coupling, the valence edge at A has three levels within 46 meV. With it, the second pair of levels there lies 23 meV lower than the first, and the third 148 meV lower. That fits one threefold level which the crystal field has split, with a split-off energy of 132 meV, though the levels' orbitals weren't examined.", "Without the coupling, the conduction edge at Γ has three levels within 69 meV. With it, the second pair of levels there lies 29 meV higher than the first, and the third 105 meV higher. That fits one threefold level which the crystal field has split, with a split-off energy of 63 meV, though the levels' orbitals weren't examined.", "The remaining notes are on the crystal's structure and ground state.", "At its size, the gap in r²SCAN+rVV10 is typically 20 to 40% too narrow, by our tests, and can be under half the real one."]}, "run_times": {"this_property": ["r²SCAN single point, 2 runs (5 atoms): 6 s (5×5×5 k-mesh) and 8 s (288 k-points) on 4 vCPUs (AMD EPYC).", "r²SCAN single point with band energies, 2 runs (5 atoms, 180 k-points): 7 s (bands at 108 k-points) and 7 s (bands at 26 k-points) on 4 vCPUs (AMD EPYC).", "r²SCAN+SOC single point with band energies (5 atoms, 108 k-points, with a search for the band edges over many further k-points): 8 s on 16 vCPUs (AMD EPYC).", "Together these used 4.0 vCPU-minutes."]}}